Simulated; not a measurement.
{"formula": "MgCdS2", "space_group": "Pmn2_1", "property": "effective masses", "method": {"name": "r²SCAN without spin–orbit coupling or phonons, as the bare bands' conductivity masses, averaged over each edge's carriers at 300 K", "program": "The DFT code and BoltzTraP2 26.3.1", "known_error": "In our tests against HSE06 with spin–orbit coupling, r²SCAN's mean masses were 8% off for the electrons of 12 semiconductors and 13% off for the holes of nine, which were mostly too light."}, "notes": ["A carrier's mass is the harmonic mean over directions.", "The distance to the next band is the least at one k-point, among the states within 0.1 eV of the edge.", "Coordinates of k are in the reciprocal axes of the conventional cell.", "The remaining notes are on the crystal's structure and ground state.", "The gap in r²SCAN is typically 20 to 30% too narrow, by our tests."], "caution": "The crystal's structure or ground state is in some doubt; see the notes after the results.", "values": {"electron_mass_mₑ": 0.24, "electron_masses_by_direction_mₑ": {"along b": 0.23, "along c": 0.24, "along a": 0.26}, "electron_density_of_states_mass_mₑ": 0.24, "effective_density_of_conduction_states_at_300_K_per_cm3": 2.9e+18, "conduction_bottom_at": "Γ", "distance_to_the_next_conduction_band_eV": 1.49, "hole_mass_mₑ": 0.95, "hole_masses_by_direction_mₑ": {"along a": 0.36, "along c": 3.6, "along b": 8.5}, "hole_density_of_states_mass_mₑ": 2.6, "effective_density_of_valence_states_at_300_K_per_cm3": 1.1e+20, "valence_top_at": "zone-boundary point k = (0, 0.5, 0)", "distance_to_the_next_valence_band_eV": 0.02}, "structure": {"cell": {"a": 3.721, "b": 7.253, "c": 6.53}, "sites": [["Mg", "2a", 0, 0.154, 0], ["Cd", "2a", 0, 0.618, 0.0509], ["S", "2a", 0, 0.6169, 0.6643], ["S", "2a", 0, 0.9059, 0.253]], "relaxed_in": "r²SCAN", "starting_structure": "a calculated one from the Alexandria database"}, "ground_state": {"method": "r²SCAN", "program": "dft", "energy_above_hull_meV_per_atom": 89, "magnetic_order": "none"}, "notes_on_the_results": {"notes": ["The remaining notes are on the crystal's structure and ground state.", "Another structure of this formula, one built by analogy in space group P-4m2, lies 71 meV per atom below the crystal."]}, "run_times": {"this_property": ["r²SCAN single point with band energies, 2 runs (8 atoms, 54 k-points): 8 s (bands at 1 k-point) and 18 s (bands at 69 k-points) on 4 vCPUs (Intel Xeon).", "r²SCAN single point with band energies, 5 runs (8 atoms, 54 k-points): from 7 s (bands at 252 k-points) to 12 s (bands at 320 k-points) on 16 vCPUs, summing to 46 s.", "BoltzTraP2, band interpolation and Boltzmann transport (8 atoms, 6 bands, 712 irreducible k-points): 25 s on 4 vCPUs (Intel Xeon).", "Together these used 16 vCPU-minutes."]}}